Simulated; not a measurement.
{"formula": "La2CrSi2", "space_group": "C2/m", "property": "magnetic ground state among collinear orders", "method": {"name": "r²SCAN", "program": "dft", "known_error": "On metals of V to Ni other than oxides and halides in our tests, it told rightly whether a magnet has a net moment or is an antiferromagnet in 82 of 96, made strong magnets' net moments 14% too large on average, and gave moments to 13 of 22 that have no magnetic order. Its competing phases and elements may have used any of our builds. Put on one zero, their energies agreed within 0.13 meV per atom in nine of ten, but about one magnetic run in fifty ended in another state."}, "notes": ["The moments are spins alone, and a site's is that within a sphere whose radius is about 0.4 of its atom's shortest bond.", "A label such as La1 counts that element's sites, in the structure's order.", "r²SCAN puts the magnetic metals Cr, Fe and Co too low in energy beside many of their compounds, so one that has been made can seem unstable, most of all where that element is among its competing phases.", "Plain r²SCAN's moments in the antiferromagnetic metals that we tested were about right where the measured ones are large, but 1 to 2 μB too high where those are about 2 μB or less. Plain r²SCAN also gives moments, small or large, to many metals that have no magnetic order."], "caution": "Some of these results are doubtful; see the notes after them.", "structure": {"cell": {"a": 11.358, "b": 4.452, "c": 10.744, "beta": 119.7}, "sites": [["La", "4i", 0.0037, 0, 0.1802], ["La", "4i", 0.1918, 0, 0.6045], ["Cr", "4i", 0.2722, 0, 0.1185], ["Si", "4i", 0.3697, 0, 0.9433], ["Si", "4i", 0.5, 0, 0.3855]], "relaxed_in": "r²SCAN", "starting_structure": "a calculated one from the Alexandria database"}, "values": {"magnetic_order": "antiferromagnetic", "kind_of_order_is_decided_in_this_method": true, "net_moment_μB_per_formula_unit": 0.0, "site_moments_μB": {"La1": [0.08, -0.08], "Cr": [3.45, -3.45], "Si2": [0.04, -0.04]}, "list_of_orders": [{"order": "the ground state's order (spins opposed in all of the Cr–Cr pairs at 3.30 Å, all at 5.51 Å and all at 7.17 Å)", "energy_meV_per_magnetic_atom": -119}, {"order": "spins opposed in all of the Cr–Cr pairs at 3.30 Å, all at 5.51 Å and none at 7.17 Å", "energy_meV_per_magnetic_atom": -82}, {"order": "spins opposed in all of the Cr–Cr pairs at 3.30 Å, none at 5.51 Å and all at 7.17 Å", "energy_meV_per_magnetic_atom": -72}, {"order": "spins opposed in all of the Cr–Cr pairs at 3.30 Å, none at 5.51 Å and none at 7.17 Å", "energy_meV_per_magnetic_atom": -7.2}, {"order": "parallel spins", "energy_meV_per_magnetic_atom": 0}]}, "ground_state": {"method": "r²SCAN", "program": "dft", "energy_above_hull_meV_per_atom": 27}, "notes_on_the_results": {"notes": ["By their coarse meshes of k-points, the list's energies can be several meV off.", "Spins are opposed in all of the Cr–Cr pairs at 3.23 Å and in none at 4.45 Å. The spins form alternating (001) layers, 2.2 to 7.1 Å apart.", "This is the lowest state found from 12 collinear starts. The list's distances and energies, per Cr, are from rougher runs with fewer k-points, on the structure relaxed from parallel spins. With the two compared states relaxed and with the full k-points, this state lies 155 meV per Cr below parallel spins. The list leaves out further states, from −2.1 up."]}}